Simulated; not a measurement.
{"formula": "CsReF6", "space_group": "R-3", "property": "dielectric response", "method": {"name": "r²SCAN finite displacements for the vibrations and the Born charges, by forces and Berry phases, and HSE06 perturbation theory for the electronic permittivity, at 0 K, in its magnetic order and averaged over that order's domains", "program": "dft", "known_error": "In our tests of this method on magnetic insulators in which HSE06 gave a value, most of them with a U, the electronic permittivity was typically 5% from the measured one (12 crystals, whose mean errors reached 10%), and the static one typically 7% (15, many measured at room temperature, whose mean errors reached 21%), but no tested crystal had a moment on a 4d or 5d metal."}, "notes": ["Perturbation theory here doesn't take r²SCAN with spin, so the electronic permittivity is HSE06's, on the same structure.", "The indices and the reflectance, at normal incidence, hold well below the gap and above the vibrations, and the polarisability is by Clausius and Mossotti's relation. A single permittivity is a mean over directions, and the single index and the reflectance follow from the mean electronic permittivity. The principal indices are listed lowest first, and the birefringence is their spread.", "Tensors have x along a and y in the plane of a and b, and a Born tensor is that of the atom at its site's listed position, with a row for each direction of the field.", "The listed frequencies are harmonic, at Γ and transverse, with each degenerate set given once. Stability away from Γ wasn't calculated.", "The values leave out spin–orbit coupling.", "The remaining notes are on the crystal's structure and ground state.", "The magnetic orders were compared without spin–orbit coupling, which is strong on Re, and can change which is lowest.", "r²SCAN can choose the wrong magnetic order, or give one to a crystal that really has none."], "caution": "Some of these results are doubtful; see the notes after them.", "values": {"static_permittivity": 4.85, "electronic_permittivity": 2.2, "ionic_permittivity": 2.66, "refractive_index": 1.48, "principal_refractive_indices": [1.474, 1.474, 1.497], "birefringence": 0.023, "reflectance_below_the_gap": 0.038, "electronic_polarisability_Å3_per_formula_unit": 9.77, "static_permittivity_tensor": [[4.72, 0, 0], [0, 4.72, 0], [0, 0, 5.11]], "electronic_permittivity_tensor": [[2.17, 0, 0], [0, 2.17, 0], [0, 0, 2.24]], "born_charges_e": [{"site": "Cs", "mean": 1.4, "tensor": [[1.4, -0.06, 0], [0.06, 1.4, 0], [0, 0, 1.38]]}, {"site": "Re", "mean": 4.58, "tensor": [[4.44, 0.11, 0], [-0.11, 4.44, 0], [0, 0, 4.85]]}, {"site": "F", "mean": -1.0, "tensor": [[-0.55, 0.23, 0.18], [0.25, -1.4, -0.61], [0.18, -0.62, -1.04]]}], "infrared_active_frequencies_cm-1": [66, 67, 184, 190, 233, 253, 599, 599], "permittivity_that_each_adds": [1.17, 0.67, 0.0, 0.01, 0.21, 0.12, 0.31, 0.17], "other_optical_frequencies_cm-1": [75, 79, 200, 207, 584, 682], "highest_polar_longitudinal_frequency_cm-1": 664}, "structure": {"cell": {"a": 7.857, "c": 8.057}, "sites": [["Cs", "3a", 0, 0, 0], ["Re", "3b", 0, 0, 0.5], ["F", "18f", 0.0501, 0.2146, 0.639]], "relaxed_in": "r²SCAN", "starting_structure": "a measured one from the Crystallography Open Database"}, "ground_state": {"method": "r²SCAN", "program": "dft", "energy_above_hull_meV_per_atom": 0, "magnetic_order": "ferromagnetic", "kind_of_order_is_decided_in_this_method": false}, "notes_on_the_results": {"notes": ["Of the 2.66 that the ions add to the mean permittivity, 1.17 comes from the vibration at 66 cm⁻¹ (kinetic energy 69% Cs, 19% Re and 12% F), 0.67 from that at 67 cm⁻¹ (69% Cs, 17% Re and 13% F) and 0.31 from that at 599 cm⁻¹ (83% F and 17% Re). The polar vibrations' mean frequency, weighted by what each adds and taken over inverse squares, is 79 cm⁻¹.", "The lowest optical vibration's kinetic energy is 69% Cs, 19% Re and 12% F, and the highest one's 100% F.", "Where the gap without exact exchange is narrow or closed, as it is here, HSE06's electronic permittivity can be far off.", "The structure's symmetry forbids piezoelectricity.", "For comparison, the crystal was relaxed again and calculated wholly in PBEsol, with a U of 2.5 eV on Re. Its volume there is 3.6% larger. Its gap on the k-mesh is then 0.83 eV. That gives a mean electronic permittivity of 2.28 and a static one of 5.81, with the lowest vibration at 39 cm⁻¹. That relaxation, and any run in PBEsol with phonons or Berry phases, count in this record's times, but not in its values.", "The remaining notes are on the crystal's structure and ground state.", "The magnetic order is undecided, since the lowest states are too close to rank with confidence.", "A distortion to a lower symmetry strains the crystal by up to 2.9% and shifts atoms by up to 0.09 Å, which is averaged out in the structure that is given.", "Without a U, the gap in r²SCAN of a compound with moments on an open d shell can be several times too narrow."]}, "run_times": {"this_property": ["r²SCAN finite-difference Γ-point phonons with their ground state (8 atoms, 320 k-points, spin-polarised): 5.3 min on 16 vCPUs (AMD EPYC).", "r²SCAN single point with Berry-phase polarisation, 25 runs (8 atoms, 7×7×7 k-mesh, spin-polarised): 18 to 41 s each on 16 vCPUs, summing to 11 min.", "HSE06 single point (8 atoms, 60 k-points, spin-polarised): 36 s on 16 vCPUs (AMD EPYC).", "HSE06 DFPT permittivity and Born charges with their ground state (8 atoms, 60 k-points, further k-points of its own for the field's response, spin-polarised): 3.1 min on 32 vCPUs (AMD EPYC).", "PBEsol+U single point, 4 runs (8 atoms, spin-polarised): from 7 s (36 k-points, light settings) to 12 s (72 k-points) on 4 vCPUs (AMD EPYC), summing to 39 s.", "PBEsol+U single point (8 atoms, 288 k-points, spin-polarised): 16 s on 16 vCPUs (AMD EPYC).", "PBEsol+U search for the lowest filling of the orbitals, 2 runs (8 atoms, spin-polarised, light settings): 7 s (16 k-points) and 42 s (3×3×3 k-mesh) on 4 vCPUs (AMD EPYC).", "PBEsol+U relaxation, 2 runs (8 atoms, spin-polarised): 14 s (288 k-points, 2 steps) and 42 s (144 k-points, 19 steps) on 16 vCPUs (AMD EPYC).", "PBEsol+U single point with band energies, 2 runs (8 atoms, 288 k-points, spin-polarised): 11 s (bands at 22 k-points) and 18 s (bands at 454 k-points) on 16 vCPUs (AMD EPYC).", "PBEsol+U DFPT Γ-point phonons, permittivity and Born charges with their ground state (8 atoms, 168 k-points, further k-points of its own for the field's response, spin-polarised): 93 s on 16 vCPUs (AMD EPYC).", "Together these used 7.1 vCPU-hours."]}}